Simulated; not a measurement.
{"formula": "Ca2Ge", "space_group": "Pnma", "property": "phonon spectrum", "method": {"name": "harmonic phonons by finite displacements in r²SCAN", "program": "The DFT code for the forces and phonopy 4.13 for the interpolation, with our own scripts for the force constants and sums", "known_error": "In our tests of r²SCAN on insulators without moments, the highest optical frequency at Γ, without any longitudinal shift, was typically 1.3% from the measured one (91 crystals) and the entropy at 298 K 1.2% (62), with nine in ten within about 6 and 4%, but one soft polar mode was 30% too low."}, "notes": ["The force constants are from frozen waves at 8 distinct wavevectors, on a superlattice that is at least 9 Å across.", "The LO–TO splitting is from Born charges and ε∞ found by perturbation theory with r²SCAN.", "On a superlattice under 10 Å across the displacements may be off by 5% or more, since it has few of the long waves on which they rest.", "The sums over the modes are given whether or not the crystal survives to each temperature, and leave out anharmonicity and thermal expansion.", "An instability between the calculated wavevectors could be missed, as could a weak one to a uniform strain.", "The Debye temperature is that of a Debye spectrum with the same mean frequency, and can lie far from the usual one, which rests on the sound waves.", "The dispersion's lines are in the reciprocal axes of the conventional cell, and run from Γ up to the wave that doubles the primitive cell. A point with * is interpolated, which is least sure for the lowest branches, and can make a real mode imaginary. At ζ = 0 the longitudinal modes have their shift for that direction. On a superlattice under 10 Å across, a low mode with * can be off by half or more, as one was in our test of HfVGe.", "Wavevectors q are in the reciprocal axes of the conventional cell."], "values": {"has_imaginary_modes": false, "highest_frequency_cm-1": 242, "optical_frequencies_at_gamma_cm-1": [74, 80, 89, 94, 95, 101, 112, 121, 123, 127, 133, 133, 133, 133, 135, 138, 138, 142, 157, 158, 170, 173, 179, 199, 201, 205, 206, 211, 211, 212, 214, 225, 231], "frequencies_at_zone_boundary_cm-1": {"q = (0, 0, 1/2)": [46, 46, 48, 48, 84, 84, 102, 102, 105, 105, 123, 123, 129, 129, 131, 131, 135, 135, 136, 136, 145, 145, 175, 175, 184, 184, 188, 188, 201, 201, 219, 219, 221, 221, 229, 229], "q = (1/2, 0, 0)": [49, 49, 68, 68, 68, 68, 89, 89, 100, 100, 117, 117, 125, 125, 128, 128, 135, 135, 139, 139, 161, 161, 175, 175, 181, 181, 204, 204, 204, 204, 210, 210, 216, 216, 229, 229], "q = (1/2, 1/2, 0)": [55, 55, 55, 55, 97, 97, 97, 97, 115, 115, 115, 115, 130, 130, 130, 130, 136, 136, 136, 136, 154, 154, 154, 154, 178, 178, 178, 178, 206, 206, 206, 206, 235, 235, 235, 235], "q = (1/2, 0, 1/2)": [58, 58, 76, 76, 80, 80, 83, 83, 107, 107, 108, 108, 125, 125, 130, 130, 135, 135, 145, 145, 152, 152, 162, 162, 182, 182, 195, 195, 205, 205, 215, 215, 224, 224, 226, 226], "q = (1/2, 1/2, 1/2)": [61, 61, 61, 61, 94, 94, 94, 94, 111, 111, 111, 111, 123, 123, 123, 123, 142, 142, 142, 142, 155, 155, 155, 155, 179, 179, 179, 179, 206, 206, 206, 206, 236, 236, 236, 236], "q = (0, 1/2, 1/2)": [71, 71, 81, 81, 89, 89, 94, 94, 109, 109, 116, 116, 122, 122, 123, 123, 137, 137, 149, 149, 155, 155, 158, 158, 176, 176, 182, 182, 203, 203, 213, 213, 216, 216, 242, 242], "q = (0, 1/2, 0)": [73, 73, 80, 80, 90, 90, 92, 92, 107, 107, 112, 112, 127, 127, 129, 129, 130, 130, 149, 149, 153, 153, 157, 157, 176, 176, 183, 183, 208, 208, 216, 216, 220, 220, 229, 229]}, "dispersion_cm-1": {"(ζ, 0, 0)": {"ζ = 0": [0, 0, 0, 74, 80, 89, 95, 100, 101, 112, 121, 123, 127, 133, 133, 133, 133, 135, 137, 142, 154, 158, 166, 170, 179, 192, 199, 201, 205, 206, 211, 211, 212, 214, 225, 231], "ζ = 1/4*": [28, 36, 43, 72, 75, 79, 92, 94, 102, 111, 115, 121, 125, 127, 129, 132, 132, 136, 139, 144, 160, 160, 169, 172, 177, 190, 199, 202, 205, 207, 211, 212, 213, 220, 222, 231], "ζ = 1/2": [49, 49, 68, 68, 68, 68, 89, 89, 100, 100, 117, 117, 125, 125, 128, 128, 135, 135, 139, 139, 161, 161, 175, 175, 181, 181, 204, 204, 204, 204, 210, 210, 216, 216, 229, 229]}, "(0, ζ, 0)": {"ζ = 0": [0, 0, 0, 74, 80, 89, 94, 95, 101, 112, 121, 123, 127, 133, 133, 133, 135, 137, 138, 142, 157, 158, 170, 173, 173, 179, 199, 201, 206, 211, 211, 212, 214, 219, 225, 231], "ζ = 1/4*": [49, 56, 71, 73, 80, 91, 94, 98, 101, 111, 115, 121, 123, 124, 128, 135, 137, 137, 139, 144, 154, 158, 161, 162, 177, 181, 182, 190, 209, 211, 214, 216, 220, 221, 224, 230], "ζ = 1/2": [73, 73, 80, 80, 90, 90, 92, 92, 107, 107, 112, 112, 127, 127, 129, 129, 130, 130, 149, 149, 153, 153, 157, 157, 176, 176, 183, 183, 208, 208, 216, 216, 220, 220, 229, 229]}, "(0, 0, ζ)": {"ζ = 0": [0, 0, 0, 74, 84, 89, 94, 95, 101, 112, 121, 123, 127, 133, 133, 133, 135, 137, 137, 138, 142, 157, 170, 173, 179, 185, 199, 201, 205, 206, 211, 211, 213, 225, 227, 231], "ζ = 1/4*": [24, 24, 44, 65, 73, 94, 97, 100, 102, 116, 122, 125, 127, 127, 132, 134, 134, 134, 136, 139, 140, 152, 171, 175, 181, 182, 196, 198, 200, 203, 214, 216, 219, 223, 228, 230], "ζ = 1/2": [46, 46, 48, 48, 84, 84, 102, 102, 105, 105, 123, 123, 129, 129, 131, 131, 135, 135, 136, 136, 145, 145, 175, 175, 184, 184, 188, 188, 201, 201, 219, 219, 221, 221, 229, 229]}}, "density_of_states": {"bin_width_cm-1": 20, "percent_of_modes": [0, 1, 4, 7, 9, 12, 16, 13, 8, 7, 12, 10, 0]}, "mean_frequency_cm-1": 145, "mean_frequency_by_element_cm-1": {"Ca": 156, "Ge": 123}, "debye_temperature_of_the_mean_frequency_K": 278, "widest_gap_cm-1": 0, "zero_point_energy_meV_per_atom": 27.0, "vibrational_free_energy_meV_per_atom": {"50 K": 26, "100 K": 22, "200 K": 1, "298 K": -32, "600 K": -175, "1000 K": -425}, "vibrational_entropy_J_per_K_mol_atoms": {"50 K": 3.9, "100 K": 12.9, "200 K": 27.0, "298 K": 36.3, "600 K": 53.4, "1000 K": 66.0}, "isochoric_heat_capacity_J_per_K_mol_atoms": {"50 K": 8.3, "100 K": 17.4, "200 K": 22.6, "298 K": 23.8, "600 K": 24.7, "1000 K": 24.8}, "isochoric_specific_heat_at_298_K_J_per_g_K": 0.468, "mean_on_site_force_constant_N_per_m": {"Ca": 64, "Ge": 73}, "rms_displacement_along_one_axis_at_298_K_Å": {"Ca": 0.118, "Ge": 0.107}, "rms_displacement_along_one_axis_at_0_K_Å": {"Ca": 0.057, "Ge": 0.047}, "rms_displacement_by_axis_at_298_K_Å": {"Ca": {"a": 0.121, "b": 0.119, "c": 0.113}, "Ge": {"a": 0.114, "b": 0.103, "c": 0.102}}}, "structure": {"cell": {"a": 7.654, "b": 4.832, "c": 9.015}, "sites": [["Ca", "4c", 0.0188, 0.25, 0.1768], ["Ca", "4c", 0.1531, 0.25, 0.5757], ["Ge", "4c", 0.2536, 0.25, 0.8966]], "relaxed_in": "r²SCAN", "starting_structure": "a calculated one from the Materials Project"}, "ground_state": {"method": "r²SCAN", "program": "dft", "energy_above_hull_meV_per_atom": 0, "magnetic_order": "none"}, "notes_on_the_results": {"notes": ["The optical frequencies at Γ are without the shift of the longitudinal modes, which takes none above the highest.", "The zone's boundary is listed only where a wave doubles the cell. The softest mode there has 51% of its kinetic energy on Ge and 49% on Ca, and moves the atoms mostly along b.", "The spectrum has no gap wider than 6 cm⁻¹.", "The remaining notes are on the crystal's structure and ground state.", "At its size, the gap in r²SCAN is typically 20 to 40% too narrow, by our tests, and can be under half the real one."]}, "run_times": {"this_property": ["r²SCAN single point (12 atoms, 192 k-points): 39 s on 4 vCPUs (AMD EPYC).", "r²SCAN single point, 50 runs: from 22 s (12 atoms, 192 k-points) to 2.9 min (24 atoms, 96 k-points) on 16 vCPUs, summing to 45 min.", "r²SCAN DFPT permittivity and Born charges with their ground state (12 atoms, 120 k-points, further k-points of its own for the field's response): 92 s on 16 vCPUs (Intel Xeon).", "phonopy, phonon spectrum and thermal properties from given force constants (12 atoms): 4 s on 4 vCPUs (Intel Xeon).", "phonopy, phonon density of states from given force constants (12 atoms): 2 s on 4 vCPUs (Intel Xeon).", "phonopy, phonon dispersion from given force constants (12 atoms): 2 s on 4 vCPUs (Intel Xeon).", "Together these used 12 vCPU-hours."]}}